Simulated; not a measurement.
{"formula": "Ce2RhSi3", "space_group": "P6/mmm", "property": "magnetic ground state among collinear orders", "method": {"name": "r²SCAN", "program": "dft", "known_error": "On compounds of Ce, Yb and the actinides in our tests, it told rightly whether a magnet has a net moment or is an antiferromagnet in 29 of 41, and gave moments to 30 of 43 that have no magnetic order. Its competing phases and elements may have used any of our builds. Put on one zero, their energies agreed within 0.13 meV per atom in nine of ten, but about one magnetic run in fifty ended in another state."}, "notes": ["The moments are spins alone, and a site's is that within a sphere whose radius is about 0.4 of its atom's shortest bond.", "A label such as Ce1 counts that element's sites, in the structure's order.", "The polarisation is averaged over about 0.1 eV.", "A measured crystal that otherwise matches it is reported with a distortion to a lower symmetry, which the calculated one lacks.", "r²SCAN leaves the 4f electron of trivalent Ce at the Fermi level, which can make an insulator a metal. A partly filled 4f shell has several states in r²SCAN, and a calculation can end in one that is up to 0.1 eV per atom above the lowest.", "r²SCAN can give a metal moments that are too large, or that the real one lacks, and can choose the wrong order.", "The moment on Ce is the spin alone, without the orbital moment, which opposes the spin and is usually larger."], "caution": "Some of these results are doubtful; see the notes after them.", "structure": {"cell": {"a": 8.216, "c": 4.209}, "sites": [["Ce", "1a", 0, 0, 0], ["Ce", "3f", 0.5, 0, 0], ["Rh", "2d", "1/3", "2/3", 0.5], ["Si", "6m", 0.166, 0.332, 0.5]], "relaxed_in": "r²SCAN", "starting_structure": "a measured one from the Crystallography Open Database"}, "values": {"magnetic_order": "ferromagnetic", "kind_of_order_is_decided_in_this_method": false, "net_moment_μB_per_formula_unit": 1.72, "magnetisation_T": 0.16, "site_moments_μB": {"Ce1": [0.76, 0.73], "Ce2": [0.87, 0.79], "Rh": -0.05}, "list_of_orders": [{"order": "spins opposed in half of the Ce1–Ce2 pairs at 4.11 Å, none of the Ce2–Ce2 pairs at 4.11 Å and all at 4.21 Å", "energy_meV_per_magnetic_atom": -10.1}, {"order": "spins opposed in all of the Ce1–Ce2 pairs at 4.11 Å, none of the Ce2–Ce2 pairs at 4.11 Å and all at 4.21 Å", "energy_meV_per_magnetic_atom": -8.3}, {"order": "spins opposed in 5/6 of the Ce1–Ce2 pairs at 4.11 Å, 1/3 of the Ce2–Ce2 pairs at 4.11 Å and 2/3 at 4.21 Å", "energy_meV_per_magnetic_atom": -8.0}, {"order": "parallel spins", "energy_meV_per_magnetic_atom": 0}]}, "measured": ["The measured magnetic order is antiferromagnetic, on a polycrystal (quoted by Patil et al., arXiv:1110.2836, 2011).", "The measured ordered moment of its Ce atoms is 1.3 μB, at 1.3 K, by neutron diffraction, for the crystal whose published structure has space group P-62c (quoted by Nakano et al., arXiv:0707.2518, 2007). In Ce the orbital moment opposes the spin and is often the larger, so the measured moment can't be compared with a calculated spin, and any nearness of the two is chance.", "A real order can be non-collinear, or repeat over a longer distance than any of the few arrangements that are calculated.", "An ordered moment that is measured by neutrons includes the orbital part, and in an antiferromagnet is lowered by zero-point fluctuations of the spins, while a calculated one is the spin within a sphere."], "ground_state": {"method": "r²SCAN", "program": "dft", "energy_above_hull_meV_per_atom": 0}, "notes_on_the_results": {"notes": ["By their coarse meshes of k-points, the list's energies can be several meV off.", "The crystal's relaxation began in space group P-62c with 24 atoms in the primitive cell, and ended within 0.03 Å of the higher symmetry of space group P6/mmm.", "The magnetic order is undecided, since the lowest states are too close to rank with confidence. One of them has a net moment of 0.3 μB per formula unit, and the values are for another.", "This is the lowest state found from 27 collinear starts. The list's distances and energies, per Ce, are from rougher runs with fewer k-points, on the structure to which parallel spins first relaxed. With the two compared states relaxed and with the full k-points, the best other state lies 1.9 meV per Ce higher. The list leaves out further states, from −6.9 up.", "Parallel spins gain 6.3 meV per Ce by a distortion that changes the crystal's symmetry, to which an opposed order led, and the comparison allows for that. Much of that gain may come from another filling of the f orbitals, and not from the atoms' moves.", "A distortion to a lower symmetry shifts atoms by up to 0.03 Å, which is averaged out in the structure that is given."]}}